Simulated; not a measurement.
{"formula": "Mn3TiO8", "space_group": "R-3m", "property": "electric field gradients and quadrupole couplings", "method": {"name": "r²SCAN+U+rVV10 (U = 1.7 eV on Mn and 1.4 eV on Ti)", "program": "dft", "known_error": "In our tests on 74 crystals, none a known magnet or with a U, 83 quadrupole couplings lay typically 10% from the measured ones, but small ones can be far off, and in four salts with nearly degenerate d orbitals Fe's Mössbauer splittings were mostly 1.6 to 3 times too large."}, "notes": ["The gradients are for atoms at rest. Vzz is the tensor's principal value of largest size. A coupling is the size of eQVzz/h, for the isotope's tabulated quadrupole moment Q (Stone, IAEA, INDC(NDS)-0833, 2021). A site's number counts its element's sites in the structure's order.", "The gradients are those of the magnetic state, whose order, uneven filling of the orbitals or slight distortion can give a site a gradient or an asymmetry that the structure's symmetry forbids. Where it makes a site's atoms differ, the largest is given. An NQR line leaves out the hyperfine field of that order, which would split it.", "The remaining notes are on the crystal's structure and ground state.", "In our tests on oxides, the gap in r²SCAN with a U missed measured ones by 0.5 eV on average, and was about as often too wide as too narrow.", "r²SCAN+U+rVV10 can choose the wrong magnetic order, or give one to a crystal that really has none."], "values": {"sites": {"Mn": {"Vzz_1e21_V_per_m2": 2.52, "asymmetry": 0.19, "Vzz_axis": "at 78° to its shortest bond (to O)", "isotope": "55Mn", "quadrupole_coupling_size_MHz": 20.1, "highest_NQR_line_MHz": 6.0}, "Ti": {"Vzz_1e21_V_per_m2": 5.87, "asymmetry": 0.0, "isotope": "49Ti", "quadrupole_coupling_size_MHz": 35.0, "highest_NQR_line_MHz": 7.51}, "O1": {"Vzz_1e21_V_per_m2": -3.99, "asymmetry": 0.0, "isotope": "17O", "quadrupole_coupling_size_MHz": 2.47, "highest_NQR_line_MHz": 0.741}, "O2": {"Vzz_1e21_V_per_m2": -6.08, "asymmetry": 0.51, "isotope": "17O", "quadrupole_coupling_size_MHz": 3.77, "highest_NQR_line_MHz": 1.08}}}, "structure": {"cell": {"a": 5.793, "c": 13.223}, "sites": [["Mn", "9d", 0.5, 0, 0.5], ["Ti", "3b", 0, 0, 0.5], ["O", "6c", 0, 0, 0.2382], ["O", "18h", 0.1626, 0.8374, 0.0952]], "relaxed_in": "r²SCAN+U+rVV10 (U = 1.7 eV on Mn and 1.4 eV on Ti)", "starting_structure": "a calculated one from the Alexandria database"}, "ground_state": {"method": "r²SCAN+U+rVV10", "program": "dft", "energy_above_hull_meV_per_atom": 122, "magnetic_order": "antiferromagnetic"}, "notes_on_the_results": {"notes": ["By Löwdin's projections, Mn's d orbitals hold 4.97 electrons, and dxy + dx²−y² − (dxz + dyz)/2 − dz² is +0.01, with z along the axis of Vzz. These counts move charge from anions to cations, so they compare only between sites with like neighbours, and to about 0.03 electron. A positive imbalance makes Vzz more positive, but uneven p orbitals, which aren't counted, often outweigh it.", "The remaining notes are on the crystal's structure and ground state.", "Another structure of this formula, one from the Materials Project in space group P6_3mc, lies 62 meV per atom below the crystal."]}, "run_times": {"this_property": ["r²SCAN+U+rVV10 single point with electric field gradients (24 atoms, 200 k-points, spin-polarised): 19 s on 16 vCPUs (AMD EPYC).", "r²SCAN+U+rVV10 single point (24 atoms, 200 k-points, spin-polarised): 26 s on 16 vCPUs (AMD EPYC).", "Together these used 12 vCPU-minutes."]}}